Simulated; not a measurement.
{"title": "A matched pair for the selective deposition of P-doped Si: PCl₃, with no inhibitor, on bare Si and on Si₃N₄", "precursor": "PCl₃ [phosphorus trichloride]", "series": ["Selective deposition: each precursor, with no inhibitor, on two surfaces. The first is bare Si(100), with buckled dimers (p(2×2)), and the second is amorphous Si₃N₄ with 4.3 NH₂ and 4.3 NH per nm²", "Selective deposition: PCl₃ [phosphorus trichloride], with no inhibitor, on two surfaces. The first is bare Si(100), with buckled dimers (p(2×2)), and the second is each member in turn"], "method": "Plane-wave PAW DFT, on periodic slabs. Learned potentials quenched any glass and proposed the poses and paths, and r²SCAN+rVV10 refined the lowest, so it gives the structures, bond lengths and charges. The other functionals' energies are single points on those structures, with hybrids only where the slab has a gap. A lower pose or path may exist, and only a few sorts of first reaction were searched.", "known_errors": "Such calculations failed our test of whether they predict a measured selectivity. A kinetic rule, which we fixed beforehand, turned their energies into a call of growth on one surface, on the other, or with no selectivity. It was right for 22 of 50 published cases (44%), where always saying “no selectivity” is right for 25. Of the 25 selective cases it got 6 and had 3 backwards, and it called 9 of the other 25 selective. Where all the functionals agreed it was right for 19 of 38. On 24 further cases it got 11, as does that same guess. This tests the slabs, the energies and that rule together, and says nothing of any one energy's accuracy. The simpler comparisons of rates that are given here weren't tested themselves, and neither they nor the methods' agreement should be read as a forecast of whether or where a film grows. Each surface is one small, ideal patch, which is taken to stay as it is. A rate is that of the most reactive site that was found, however scarce, so a face with few such sites can seem as reactive as one with many. Steps, grain boundaries, dirt, later reactions, the precursor's decomposition in the gas and the growth of nuclei are left out, so a ratio of first steps' rates isn't a film's selectivity. This method's transition states missed our check against measurements: r²SCAN+rVV10 put 18 of 19, mostly of small molecules on silicon and metals, lower against the gas than experiments do, and was off by 0.38 eV on average (76% of their mean size, or 3.7 decades in a rate at 250 °C), and rev-vdW-DF2 by 0.30 eV (59%). A second check judged r²SCAN+rVV10's mean errors by pass marks that we fixed beforehand. Its measurements are mostly of small molecules, and its desorptions mostly of weakly bound ones, near 200 K. The 55 free-energy barriers to desorption from metals were 22% off, mostly too high, which passes, but is no better than guessing one value for all (rev-vdW-DF2 was 30% off, mostly too low, and misses). Without Au and Ag r²SCAN+rVV10's error is 32%, which would miss. The 31 on bare oxides and graphite were 18% off, which passes (rev-vdW-DF2 was 29% off, and misses). The 20 prefactors of desorption were 1.5 decades off, mostly too high, which only just passes, but is no better than guessing one value for all. The 16 free-energy barriers to a first reaction on metals were 26% off, mostly too low, which misses (rev-vdW-DF2 was 26% off, mostly too low, and misses). The 14 free-energy barriers to a layer's decomposition on metals were 51% off, mostly too high, which misses, and is no better than guessing one value for all (rev-vdW-DF2 was 50% off, and misses). The worst was four times too high, in a perfect layer that left its fragments no free site, and 3 more layers gave no value. The 10 chances that a precursor reacts at a collision were 4.2 decades off, too high in 8, which misses, and is no better than guessing one value for all (rev-vdW-DF2 was 4.0 decades off, too high in 8, and misses). About half of those references are our estimates from the dose that saturates a face, whereas the calculation is for its best site. The 12 chances that H₂ or CH₄ reacts at a collision with a metal were 1.6 decades off, too high in 12, which passes (rev-vdW-DF2 was 1.0 decades off, too high in 10, and passes). The 43 full layers' densities were 27% off, which misses. On metals the outcome was right for 42 of 43 molecules that react on heating, and 18 of 27 that leave whole, which misses. Another 5 of its slowest cases hadn't ended. No rate was checked for a precursor of Mo, Ru or Hf, on a native oxide, or for any precursor on a layer. The Si₃N₄ slab isn't in its lowest form. The values here count from the slab as it was prepared, unless they say otherwise.", "definitions": "Energies are electronic ones, in eV, with no zero-point term. A binding energy, a top and a reaction energy count from the surface and the molecule apart, and are negative where they lie lower. A reaction's top is its highest saddle, or what stands in for one, and its products may lie higher still. Its barrier is that top above the whole molecule's bound state, as it's given. No barrier was searched between that state and the gas or a path's start, so the desorption barrier is taken as the binding's size. A reaction's values are those of the site where its path was followed, and its product may lie lower at another. A table of the fastest reaction's rates takes each method's own fastest at each temperature. A star marks what is bound to the surface, and ·H a molecule or ligand that has taken up a hydrogen.", "rates": {"about": "Rates are by transition-state theory, from each named method's energies on r²SCAN+rVV10's structures, with a value for each temperature. The spread is the range of the methods' logarithms. rev-vdW-DF2 and optB88-vdW are close kin, so their agreement shows little. Gases are ideal, with their translation, rigid rotation, symmetry number and spin. Calculated vibrations are r²SCAN+rVV10's harmonic ones, of the whole molecule and of the surface's light atoms that it engages. A small imaginary one counts as real, and any under 50 cm⁻¹ is raised to that. Estimated vibrations come from a rule of ours, which turns a gas's rigid motions into soft vibrations and is fitted to calculated ones, so their prefactors are only typical ones. On 919 calculated states, most of them outside that fit, it misses the free energy's thermal part by 12% on average (about 13-fold in a rate at 280 °C), and by far more with bulky ligands, so it's shifted to match a like calculated state where there is one. Every site is taken to cover 0.2 nm², to match the calculated one, to ignore its neighbours and to trap each molecule that strikes it while it's empty. Desorption follows from that by detailed balance. “At once” marks a constant over kT/h, about 10¹³ s⁻¹, where this theory fails and no spread is given. A reaction's rate is how fast an unreacted site is converted for good, if that were its only reaction. A product can fall back until its by-product leaves, or until a further step uses it up, which is assumed to take a second. Only the time that a site spends unreacted is counted, so a rate can exceed that step's. A reaction with no barrier, whose product lies below the bound molecule, is taken straight from the gas, with no wait as that molecule, so its rate is an upper limit. The rate includes the wait for a molecule, so it can't exceed the collisions, and methods that all reach that limit may still differ on the barrier. Tunnelling, other conformers and a weakly bound molecule's free gliding are left out, so the spread isn't the whole error. These are single steps on an ideal face, and not rates of growth.", "celsius": [400, 500, 600], "pressures_Pa": {"precursor": 10}}, "surfaces": {"bare Si": {"is": "bare Si(100), with buckled dimers (p(2×2))", "note": "The p(2×2) buckling stands in for the real face's closely related c(4×2).", "slab's_band_edges_from_the_vacuum_eV": {"r²SCAN+rVV10": {"highest_filled": -5.35, "lowest_empty": -4.9}, "HSE06-D3(BJ)": {"highest_filled": -5.51, "lowest_empty": -4.7}}}, "Si₃N₄": {"is": "amorphous Si₃N₄ with 4.3 NH₂ and 4.3 NH per nm²", "note": "This is one patch of 1.2 nm² of one glass, whose sites differ from each other and from other patches'. Its top has tetrahedra that share an edge, which may be unusually reactive.", "slab's_band_edges_from_the_vacuum_eV": {"r²SCAN+rVV10": {"highest_filled": -4.53, "lowest_empty": -0.76}, "HSE06-D3(BJ)": {"highest_filled": -5.15, "lowest_empty": -0.75}}}}, "precursor_on_the_clean_surfaces": {"bare Si": {"cell": "1.18 nm², 72 atoms before the gas, 2×2 k-points and 510 eV", "whole_molecule": {"held_by": "1 bond between its P and the face's Si", "shortest_distances_Å": {"its P to the face's Si": 2.3}, "binding_energy_eV": {"r²SCAN+rVV10": -1.09, "rev-vdW-DF2": -0.92, "optB88-vdW": -0.97, "HSE06-D3(BJ)": -1.28, "spread": "0.36 eV (33%)"}, "vibrations": "calculated", "desorption": {"log10_prefactor_per_second_at_500_C": 16.4, "log10_rate_constant_per_second": {"r²SCAN+rVV10": [9.5, 10.4, 11.1], "rev-vdW-DF2": [10.8, 11.5, 12.1], "optB88-vdW": [10.4, 11.2, 11.8], "HSE06-D3(BJ)": [8.1, 9.2, 10.0], "spread": [2.7, 2.3, 2.1]}}}, "fastest_reaction_by_r²SCAN+rVV10_at_500_C": {"equation": "PCl₃ → PCl₂* + Cl*", "doubts": ["Some of these results are doubtful; see the notes after them."], "sort": "scission of its P–Cl bond", "reaction_energy_eV": {"r²SCAN+rVV10": -3.23, "rev-vdW-DF2": -2.98, "optB88-vdW": -3.13, "HSE06-D3(BJ)": -3.4, "spread": "0.42 eV (13%)"}, "vibrations": "calculated", "notes_on_the_results": {"doubts": ["No barrier was found on the path to its product, so its rate is an upper limit."]}}, "other_reactions": [{"equation": "PCl₃ → PCl* + Cl* + Cl*", "r²SCAN+rVV10": {"reaction_energy_eV": -3.91}, "notes_on_the_results": {"doubts": ["No path was found."]}}]}, "Si₃N₄": {"cell": "1.16 nm², 105 atoms before the gas, 1×1 k-points and 510 eV", "doubts": ["Some of these results are doubtful; see the notes after them."], "whole_molecule": {"held_by": "1 bond between its P and the face's N, 1 hydrogen bond between its P and the face's H and 3 hydrogen bonds between its Cl and the face's H", "shortest_distances_Å": {"its P to the face's H": 2.26, "its Cl to the face's H": 2.19}, "its_most_stretched_bond": "P–Cl, by 23%", "bader_charge_of_the_bound_molecule_e": -0.17, "binding_energy_eV": {"r²SCAN+rVV10": -0.88, "rev-vdW-DF2": -0.86, "optB88-vdW": -1.0, "HSE06-D3(BJ)": -1.06, "ωB97M-V": -0.88, "spread": "0.20 eV (23%)"}, "vibrations": "calculated"}, "fastest_reaction_by_r²SCAN+rVV10_at_500_C": {"equation": "N–H* + PCl₃ → N–PCl₂* + HCl", "sort": "exchange of its Cl with the face's N–H", "lengths_at_its_top_Å": {"N–H, parting": 1.34, "P–Cl, parting": 3.0, "P–N, forming": 1.69}, "barrier_eV": {"r²SCAN+rVV10": 0.47, "rev-vdW-DF2": 0.38, "optB88-vdW": 0.41, "HSE06-D3(BJ)": 0.55, "ωB97M-V": 0.56, "spread": "0.18 eV (38%)"}, "reaction_energy_with_the_by_product_in_the_gas_eV": {"r²SCAN+rVV10": -0.7, "rev-vdW-DF2": -0.65, "optB88-vdW": -0.76, "HSE06-D3(BJ)": -0.87, "ωB97M-V": -0.8, "spread": "0.22 eV (31%)"}, "desorption_barrier_of_the_by_product_eV": {"r²SCAN+rVV10": 1.32, "rev-vdW-DF2": 1.25, "optB88-vdW": 1.3, "HSE06-D3(BJ)": 1.38, "ωB97M-V": 1.26, "spread": "0.13 eV (10%)"}, "vibrations": "calculated", "log10_prefactor_per_second_at_500_C": 12.4, "notes_on_the_results": {"doubts": ["At its path's end the HCl has given its proton to another atom, so its desorption energy includes its forming again."]}}, "notes_on_the_results": {"doubts": ["The bound molecule has a bond far longer than in the gas (P–Cl, by 23%), so it's only loosely called whole."]}}}, "comparison": {"about": "These are calculated steps on ideal slabs, and no forecast of whether or where a film grows, even where the methods agree. A rule that we built on such steps called 22 of 50 published cases of selective deposition rightly (44%), where always saying “no selectivity” gets 25. What follows comes from the same states as the rates above. The precursor's uptake is how often an empty site gains it for at least a second. Where the bound molecule stays that long, every collision is assumed to count, less any that a calculated saddle before that state turns back. Otherwise it's the collisions times the chance of its likeliest reaction that leaves its central atom there. It has a range where a product can fall back or carry that atom off, or where the whole molecule, if it ignored its neighbours, would fill most sites but leaves within a second, as the further step that uses that state up takes a second or no time. Where r²SCAN+rVV10 has a by-product leave within that second, its calculated exit is the further step, and gives no range.", "log10_of_the_precursor's_uptake_on_bare Si_over_that_on_Si₃N₄": {"rev-vdW-DF2": [1.0], "optB88-vdW": [0.3, 0.7, 1.0], "HSE06-D3(BJ)": [0.8, 1.2, 1.5]}, "at_500_C": "By r²SCAN+rVV10, on bare Si the precursor is taken up by reacting (PCl₃ → PCl₂* + Cl*), at about 10^4 s⁻¹. On bare Si DFT didn't search for a barrier on the way to that path's start, so the rate may be too high. On Si₃N₄ the precursor is taken up by reacting (N–H* + PCl₃ → N–PCl₂* + HCl), at about 10^2 s⁻¹. Its calculated uptake is at least tenfold faster on bare Si by r²SCAN+rVV10, rev-vdW-DF2 and HSE06-D3(BJ), but within tenfold on the two by optB88-vdW. It's over 1 s⁻¹ on both by all 4 methods."}, "run_times": {"about": "Measured hours of all the calculations that this pair draws on, most of which other records share. A card is a GPU.", "programs": ["dft", "dft", "PET-MAD-S 1.6.0", "simple-dftd3 1.7"], "r²SCAN+rVV10": {"core_hours": 64.59}, "rev-vdW-DF2": {"core_hours": 3.1}, "optB88-vdW": {"core_hours": 3.25}, "HSE06-D3(BJ)": {"core_hours": 15.14}, "ωB97M-V": {"core_hours": 42.99, "card_hours": 0.01}, "searches, and other runs": {"core_hours": 39.78, "card_hours": 0.08}}}